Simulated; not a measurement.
{"formula": "Na2ZnGe", "space_group": "Cmcm", "property": "Bader charges", "method": {"name": "r²SCAN, with Bader's analysis of the density", "program": "our DFT code", "known_error": "In our tests on over 100 crystals, our DFT code's and VASP's mean charges of an element differed by 0.01 e in the median, and by about 0.3 e at most, in perchlorates, where our DFT code's match a calculation with all the electrons."}, "notes": ["A Bader charge is not an oxidation state: in a salt it's usually smaller, and in an alloy it also counts how the atoms share the space.", "Our own script averages the atoms' charges, and gives any maximum of the density on a bond between two like atoms of a non-metal or metalloid to those atoms.", "Electrons between the atoms, as in an electride, count as an atom's unless the density has a maximum there."], "caution": "The crystal's structure or ground state is in some doubt; see the notes after the results.", "values": {"mean_charges_e": {"Na": 0.79, "Zn": -0.21, "Ge": -1.37}, "mean_basin_volumes_Å3": {"Na": 10.9, "Zn": 26.5, "Ge": 43.4}}, "structure": {"cell": {"a": 9.146, "b": 7.387, "c": 5.43}, "sites": [["Na", "8g", 0.1743, 0.3579, 0.25], ["Zn", "4a", 0, 0, 0], ["Ge", "4c", 0, 0.7316, 0.25]], "relaxed_in": "r²SCAN", "starting_structure": "a measured one from the Crystallography Open Database"}, "ground_state": {"method": "r²SCAN", "program": "our DFT code", "energy_above_hull_meV_per_atom": 0, "magnetic_order": "none"}, "notes_on_the_results": {"notes": ["The remaining notes are on the crystal's structure and ground state.", "Learned potentials relaxed some other structures of this formula and put them higher, and DFT didn't calculate them, so one may still be lower."]}, "run_times": {"this_property": ["Our DFT code, r²SCAN single point with Bader charges (8 atoms, 490 k-points): 20 s on 4 vCPUs (AMD EPYC)."]}}